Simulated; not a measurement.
{"formula": "HfNb2Mo", "space_group": "Immm", "property": "orbital make-up of the electronic states", "method": {"name": "r²SCAN, with Löwdin's projections of the states", "program": "our DFT code", "known_error": "In our tests on 61 crystals, our DFT code and VASP agreed within 0.05 eV on a centre and 1 point on a share nine times in ten, but another choice of orbitals often changes a share by 10 to 60% of itself, and typically moves a centre by 0.1 eV, or by 0.3 for an early metal's d and 0.7 for a metal's p."}, "notes": ["Our DFT code projects the states on free atoms' orbitals, made orthogonal by Löwdin's method, and our own script averages over energy, so counts and shares are approximate.", "A shell's centre is the mean energy of the middle 80% of its filled states, over all its element's atoms, and its marks are the means around their 10% and 90% points. Its count includes its share of the bonds, so a formally empty shell has one too.", "Energies are from the Fermi level, and states are counted down to −17 eV. A shell may have gaps between its marks, so its centre is a mean and needn't be a level. Weight in a distant band can pull a mark far out, and the centre too.", "Densities of states are of both spins, and are converged to about 5%, except beside narrow peaks and in dips. Those at the Fermi level are averaged over about 0.1 eV, so beside a steep edge they take in its tail.", "The rest of the states lies in shells that aren't named, such as most elements' outer s, or in no orbital, as between the atoms. Most metals' empty p shells aren't projected on, so their neighbours' counts and shares take in part of that weight.", "These states are calculated without spin–orbit coupling, which would split Hf 5d."], "values": {"filled_shells": {"Hf 5d": {"electrons_per_atom": 2.9, "centre_eV": -1.74, "lower_mark_eV": -3.4, "upper_mark_eV": -0.3}, "Nb 4d": {"electrons_per_atom": 4.2, "centre_eV": -1.73, "lower_mark_eV": -3.4, "upper_mark_eV": -0.3}, "Mo 4d": {"electrons_per_atom": 5.4, "centre_eV": -1.76, "lower_mark_eV": -3.4, "upper_mark_eV": -0.5}}, "states_at_the_fermi_level_per_eV_per_atom": 1.02, "mean_states_per_eV_per_atom_in_ranges_from_the_fermi_level": {"−1.5 to 0 eV": 1.4, "−0.3 to 0 eV": 1.28, "0 to 0.3 eV": 0.92, "0 to 1.5 eV": 0.62}, "shares_at_the_fermi_level_percent": {"Nb 4d": 49, "Mo 4d": 20, "Hf 5d": 18, "the rest": 14}, "states_at_the_fermi_level_per_eV_per_atom_of_its_element": {"Hf 5d": 0.72, "Nb 4d": 0.99, "Mo 4d": 0.81}}, "structure": {"cell": {"a": 3.293, "b": 4.716, "c": 9.394}, "sites": [["Hf", "2a", 0, 0, 0], ["Nb", "4j", 0.5, 0, 0.2677], ["Mo", "2c", 0.5, 0.5, 0]], "relaxed_in": "r²SCAN", "starting_structure": "a calculated one from the Alexandria database"}, "ground_state": {"method": "r²SCAN", "program": "our DFT code", "energy_above_hull_meV_per_atom": 20, "magnetic_order": "none"}, "notes_on_the_results": {"notes": ["Within 1.5 eV of the Fermi level the density of states, per eV and atom and averaged over about 0.1 eV, is highest (1.85) at −1.45 eV. It stays above half of that from −1.88 to +0.18 eV, which reaches beyond those 1.5 eV. Within 1.5 eV of the Fermi level it is lowest (0.45) at +1.35 eV."]}, "run_times": {"this_property": ["Our DFT code, r²SCAN single point with density of states (4 atoms, 11×11×11 k-mesh, 21×21×21 k-mesh for the density of states): 20 s on 16 vCPUs (AMD EPYC)."]}}